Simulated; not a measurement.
{"formula": "K2Cd(TeO3)2", "space_group": "R-3m", "property": "orbital make-up of the electronic states", "method": {"name": "r²SCAN, with Löwdin's projections of the states", "program": "our DFT code", "known_error": "In our tests on 61 crystals, our DFT code and VASP agreed within 0.05 eV on a centre and 1 point on a share nine times in ten, but another choice of orbitals often changes a share by 10 to 60% of itself, and typically moves a centre by 0.1 eV, or by 0.3 for an early metal's d and 0.7 for a metal's p."}, "notes": ["Our DFT code projects the states on free atoms' orbitals, made orthogonal by Löwdin's method, and our own script averages over energy, so counts and shares are approximate.", "A shell's centre is the mean energy of the middle 80% of its filled states, over all its element's atoms, and its marks are the means around their 10% and 90% points. Its count includes its share of the bonds, so a formally empty shell has one too.", "What a shell has below the lowest energy that is counted, as in the 2s bands of N, O and F, is left out, so its count can be short.", "In our tests against measurement (in arXiv:1505.05245 and arXiv:2007.11150), r²SCAN put the d states of Zn and Cd 1.6 to 3.2 eV too high.", "Energies are from the valence-band top, and states are counted down to −12 eV, or −17 for K 3p, Cd 4d and Te 5s. A shell may have gaps between its marks, so its centre is a mean and needn't be a level. Weight in a distant band can pull a mark far out, and the centre too.", "The shares of the highest filled and the lowest empty state are means over any states that are degenerate with them. Those within 0.3 eV can differ, since a flatter band nearby can outweigh that state.", "The rest of the states lies in shells that aren't named, such as most elements' outer s, or in no orbital, as between the atoms. Most metals' empty p shells aren't projected on, so their neighbours' counts and shares take in part of that weight.", "These states are calculated without spin–orbit coupling, which would split Te 5p.", "The remaining notes are on the crystal's structure and ground state.", "The gap in r²SCAN is typically 20 to 30% too narrow, by our tests."], "values": {"filled_shells": {"K 3p": {"electrons_per_atom": 6.0, "centre_eV": -11.73, "lower_mark_eV": -11.9, "upper_mark_eV": -11.6}, "Cd 4d": {"electrons_per_atom": 9.9, "centre_eV": -6.05, "lower_mark_eV": -6.2, "upper_mark_eV": -4.5}, "Te 5s": {"electrons_per_atom": 1.2, "centre_eV": -7.79, "lower_mark_eV": -9.0, "upper_mark_eV": -0.6}, "Te 5p": {"electrons_per_atom": 2.0, "centre_eV": -3.6, "lower_mark_eV": -5.6, "upper_mark_eV": -0.9}, "O 2p": {"electrons_per_atom": 5.1, "centre_eV": -1.87, "lower_mark_eV": -4.9, "upper_mark_eV": -0.3}}, "shares_within_0.3_eV_of_the_valence_band_top_percent": {"O 2p": 80, "Te 5s": 6, "Te 5p": 6, "Cd 4d": 4, "the rest": 4}, "shares_within_0.3_eV_of_the_conduction_band_bottom_percent": {"Te 5p": 45, "O 2p": 31, "the rest": 24}, "shares_of_the_highest_filled_state_percent": {"O 2p": 77, "Te 5s": 9, "Te 5p": 8, "Cd 4d": 2, "the rest": 4}, "shares_of_the_lowest_empty_state_percent": {"Te 5p": 43, "O 2p": 34, "the rest": 22}}, "structure": {"cell": {"a": 5.967, "c": 19.152}, "sites": [["K", "6c", 0, 0, 0.1871], ["Cd", "3a", 0, 0, 0], ["Te", "6c", 0, 0, 0.3702], ["O", "18h", 0.162, 0.838, 0.5871]], "relaxed_in": "r²SCAN", "starting_structure": "a calculated one, made by putting other elements into a structure from the Materials Project or the Crystallography Open Database and relaxing it with the learned potential PET-OMat"}, "ground_state": {"method": "r²SCAN", "program": "our DFT code", "energy_above_hull_meV_per_atom": 18, "magnetic_order": "none"}, "notes_on_the_results": {"notes": ["The highest energy at which K 3p holds most of the states is −11.53 eV, and the next band begins 2.30 eV above that."]}, "run_times": {"this_property": ["Our DFT code, r²SCAN single point with density of states (11 atoms, 5×5×5 k-mesh, 11×11×11 k-mesh for the density of states): 7 s on 16 vCPUs (AMD EPYC)."]}}